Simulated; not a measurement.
{"formula": "Ca4PtAg3", "space_group": "Pm", "property": "optical response and colour of a metal", "method": {"name": "r²SCAN", "program": "dft", "known_error": "In our tests on 21 metals, its reflectance near 633 nm missed the measured one by 4 percentage points in the median, but by 19 to 28 in copper, TiN and AuAl₂, and in an earlier test by 38 in VN."}, "notes": ["The spectrum is that of independent particles, without local fields or spin–orbit coupling. The free electrons' damping isn't calculated, but taken as 0.1 eV. The transitions between bands are smeared by 0.1 eV, and their lifetimes, which would smooth peaks and dips, are left out.", "A reflectance is a flat surface's at normal incidence, and the colour is that of its mirror reflection in daylight. They and ε are means over polarisations. The film is free-standing and has that mean ε, and the sunlight is AM1.5G. The sphere is far smaller than the wavelength, and a value for a range is a mean over photon energy.", "r²SCAN puts the filled d bands of Ag too high, so any transitions from them begin too low, in a true metal by some tenths of an eV.", "The lowest plasmon is taken as the first energy at which ε₁ rises through zero with an ε₂ under 2, or under 5 if that zero is sharp. The strongest peak of energy loss can lie far higher. Over 8 eV ε₁ often grazes zero, so the plasmon can be many eV wide, and another zero could have counted. Its energy hasn't been tested against measurement."], "values": {"unscreened_plasma_energy_of_free_electrons_eV": 4.1, "least_unscreened_plasma_energy_over_polarisations_eV": 3.64, "polarisation_of_plasmon_and_onset": "in the direction in which the crystal conducts best", "lowest_plasmon_eV": 8.96, "interband_onset_eV": null, "reflectance_percent": {"450 nm": 51, "550 nm": 62, "633 nm": 61, "650 nm": 61}, "permittivity_at_633_nm": {"ε1": -7.2, "ε2": 12}, "interband_ε2": {"0.5 eV": 58, "0.75 eV": 38, "1 eV": 27, "1.25 eV": 20, "1.5 eV": 16, "2 eV": 11, "3 eV": 5.3, "5 eV": 3.3}, "plasmonic_quality_−ε1/ε2_at_633_nm": 0.6, "colour_CIELAB": {"L*": 82, "a*": -1, "b*": 8, "C*": 8}, "sunlight_absorbed_by_an_opaque_piece_percent": 36, "daylight_through_a_10_nm_film_percent": 41, "width_of_hyperbolic_range_eV": 0.0, "absorption_of_a_small_sphere_in_water_um2_per_um3": {"400 to 700 nm": 35, "700 to 1350 nm": 6.6}, "mean_interband_ε2_from_800_to_2500_nm": 30}, "structure": {"cell": {"a": 5.877, "b": 4.566, "c": 7.609, "beta": 90.61}, "sites": [["Ca", "1a", 0, 0, 0], ["Ca", "1a", 0.2484, 0, 0.5156], ["Ca", "1b", 0.5082, 0.5, 0.1287], ["Ca", "1b", 0.7242, 0.5, 0.6617], ["Pt", "1a", 0.5042, 0, 0.8626], ["Ag", "1a", 0.7438, 0, 0.3639], ["Ag", "1b", 0.0063, 0.5, 0.2994], ["Ag", "1b", 0.2298, 0.5, 0.7898]], "relaxed_in": "r²SCAN", "starting_structure": "a guess, made by putting other elements into another crystal's structure, and relaxing or resizing it with learned potentials"}, "ground_state": {"method": "r²SCAN", "program": "dft", "energy_above_hull_meV_per_atom": 0, "magnetic_order": "none"}, "notes_on_the_results": {"notes": ["The free electrons' plasma energy is 4.10 eV (4.6 along b, 4.1 at 4° from c and 3.6 nearly perpendicular to the bc plane). The plasmon is given for light polarised in the direction in which the crystal conducts best. That polarisation's ε₁ first rises through zero at 4.56 eV, but with an ε₂ of 3.3 that is too damped to count as a plasmon. With such a loss a zero counts only if its width is under a fifth of its energy, and this one's width is more than that energy. The lowest zero that is sharp, or has little loss, is the plasmon at 8.96 eV.", "For light polarised in the direction in which the crystal conducts best, the ε₂ of the transitions between bands is already over 1 at 0.3 eV, the lowest energy that is looked at, so no onset is given. A clear window, in which it stays under 1 just above the plasmon, is looked for only where the plasmon lies under 5 eV.", "At 633 nm, by axis, ε is −10 + 9.4i along b, −6.4 + 15i at 29° from c and −5.3 + 12i at 28° from a. Depending on the polarisation, the reflectance runs from 56 to 69%, a contrast of 12 points by the unrounded values.", "Between 0.5 and 5 eV, a small sphere of it in water absorbs with its most prominent peak at 3.96 eV, where its cross-section for each volume is 89 μm² per μm³ and ε is −1.8 + 2.9i for the polarisation that absorbs most. The sphere's plasmon needs ε₁ near −3.5 and a small ε₂.", "From 4.44 eV to 6.67 eV, ε₁ is negative for one polarisation and positive for another. But to count as hyperbolic it has to be larger in size than ε₂ in both, and no such range is 0.05 eV wide. Within that stretch it comes nearest at 5.28 eV, where ε is −0.69 + 3.2i along b and 0.78 + 3.2i at 25° from c."]}, "run_times": {"this_property": ["r²SCAN single point with independent-particle optics (8 atoms, 280 k-points, 82 empty bands, k·p interpolation between the k-points): 74 min on 4 vCPUs (AMD EPYC)."]}}